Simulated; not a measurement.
{"formula": "Ta2NbC2", "space_group": "C2/c", "property": "plasma frequency and Fermi velocity", "method": {"name": "r²SCAN", "program": "The DFT code and BoltzTraP2 26.3.1", "known_error": "In our tests on 28 metals, its plasma frequencies missed the measured ones by 13% in the median and were mostly too high, most of all in the magnets Fe and FeSn, at 1.7 and 2.6 times the measured."}, "notes": ["BoltzTraP2 interpolated the bands from 1241 irreducible k-points. The sums over the Fermi surface are at 300 K, without spin–orbit coupling. The plasma frequency is Drude's, unscreened. All electrons are taken to have one mean free path λ, which isn't calculated. Correlations that make electrons heavier are left out."], "values": {"plasma_frequency_eV": 4.46, "rms_fermi_velocity_1e5_m_per_s": 5.4, "resistivity_times_mean_free_path_1e-16_ohm_m2": 14.8, "lowest_plasma_frequency_eV": 3.02, "highest_plasma_frequency_eV": 6.24, "resistivity_times_mean_free_path_along_best_axis_1e-16_ohm_m2": 8.41, "resistivity_times_mean_free_path_along_worst_axis_1e-16_ohm_m2": 26.4}, "structure": {"cell": {"a": 5.452, "b": 9.318, "c": 5.45, "beta": 110.62}, "sites": [["Ta", "4e", 0, 0.0746, 0.25], ["Ta", "4e", 0, 0.7489, 0.25], ["Nb", "4e", 0, 0.4236, 0.25], ["C", "8f", 0.2472, 0.0827, 1.0001]], "relaxed_in": "r²SCAN", "starting_structure": "a calculated one from the Alexandria database"}, "ground_state": {"method": "r²SCAN", "program": "dft", "energy_above_hull_meV_per_atom": 52, "magnetic_order": "none"}, "notes_on_the_results": {"notes": ["The plasma frequency is 6.24 eV at 34° from the normal to the bc plane, 3.39 along b and 3.02 at 34° from c, with a root mean square of 4.46.", "The resistivity times λ is 8.41 × 10⁻¹⁶ Ω m² at 34° from the normal to the bc plane, 22.1 along b and 26.4 at 34° from c, with a harmonic mean of 14.8."]}, "run_times": {"this_property": ["r²SCAN single point with band energies, 5 runs (10 atoms, 360 k-points): from 11 s (bands at 165 k-points) to 23 s (bands at 476 k-points) on 16 vCPUs, summing to 74 s.", "BoltzTraP2, band interpolation and Boltzmann transport, 3 runs (10 atoms, 5 bands): from 6 s (165 irreducible k-points) to 9 s (1,241 irreducible k-points) on 4 vCPUs (AMD EPYC), summing to 21 s.", "Together these used 21 vCPU-minutes."]}}